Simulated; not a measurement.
{"formula": "Co6Pt12Cu", "space_group": "R-3", "property": "electric field gradients and quadrupole couplings", "method": {"name": "r²SCAN", "program": "dft", "known_error": "These runs use the DFT code's usual PAW data, as the ground state did."}, "notes": ["The gradients are for atoms at rest. Vzz is the tensor's principal value of largest size. A coupling is the size of eQVzz/h, for the isotope's tabulated quadrupole moment Q (Stone, IAEA, INDC(NDS)-0833, 2021). A site's number counts its element's sites in the structure's order.", "Spin–orbit coupling is left out, which can move the gradients at and beside Pt. In our tests it moved some heavy elements' by next to nothing, and Bi's in Bi₂Se₃ by over half.", "The gradients are those of the magnetic state, whose order, uneven filling of the orbitals or slight distortion can give a site a gradient or an asymmetry that the structure's symmetry forbids. Where it makes a site's atoms differ, the largest is given. An NQR line leaves out the hyperfine field of that order, which would split it.", "The remaining notes are on the crystal's structure and ground state.", "r²SCAN puts the magnetic metals Cr, Fe and Co too low in energy beside many of their compounds, so one that has been made can seem unstable, most of all where that element is among its competing phases.", "r²SCAN can give a metal moments that are too large, or that the real one lacks, and can choose the wrong order."], "caution": "Some of these results are doubtful; see the notes after them.", "values": {"sites": {"Co": {"Vzz_1e21_V_per_m2": 4.77, "asymmetry": 0.37, "isotope": "59Co", "quadrupole_coupling_size_MHz": 48.5, "highest_NQR_line_MHz": 10.2}, "Pt1": {"Vzz_1e21_V_per_m2": -5.81, "asymmetry": 0.75, "Vzz_axis": "at 52° to its shortest bond (to Co)"}, "Pt2": {"Vzz_1e21_V_per_m2": 5.34, "asymmetry": 0.75, "Vzz_axis": "at 79° to its shortest bond (to Co)"}, "Cu": {"Vzz_1e21_V_per_m2": -0.78, "asymmetry": 0.0, "isotope": "63Cu", "quadrupole_coupling_size_MHz": 4.17, "highest_NQR_line_MHz": 2.09}}}, "structure": {"cell": {"a": 11.791, "c": 6.626}, "sites": [["Co", "18f", 0.0343, 0.2838, 0.3327], ["Pt", "18f", 0.0124, 0.1413, 0.6638], ["Pt", "18f", 0.0663, 0.5587, 0.6702], ["Cu", "3a", 0, 0, 0]], "relaxed_in": "r²SCAN", "starting_structure": "a calculated one from the Alexandria database"}, "ground_state": {"method": "r²SCAN", "program": "dft", "energy_above_hull_meV_per_atom": 53, "magnetic_order": "ferromagnetic"}, "notes_on_the_results": {"notes": ["By Löwdin's projections in the DFT code, Pt1's d orbitals hold 9.01 electrons, and dxy + dx²−y² − (dxz + dyz)/2 − dz² is +0.06, with z along the axis of Vzz; Pt2's d orbitals hold 9.04 electrons, and dxy + dx²−y² − (dxz + dyz)/2 − dz² is −0.04, with z along the axis of Vzz. These counts move charge from anions to cations, so they compare only between sites with like neighbours, and to about 0.03 electron. A positive imbalance makes Vzz more positive, but uneven p orbitals, which aren't counted, often outweigh it.", "The gradient at Pt1 and Pt2 is what is left of large parts that cancel.", "At Co and Cu, a coarser mesh of k-points may change the gradient by up to a quarter, or by 0.04 × 10²¹ V/m² where it is small.", "We haven't compared a gradient at Pt1 and Pt2 with measurement, so the known error doesn't cover it."]}, "run_times": {"this_property": ["r²SCAN single point with electric field gradients (19 atoms, 864 k-points, spin-polarised): 2.4 min on 16 vCPUs (AMD EPYC).", "r²SCAN single point with electric field gradients on a coarser k-mesh as a check (19 atoms, 392 k-points, spin-polarised): 3.3 min on 16 vCPUs (Intel Xeon).", "r²SCAN single point (19 atoms, 392 k-points, spin-polarised): 5.4 min on 16 vCPUs (Intel Xeon).", "Together these used 3.0 vCPU-hours."]}}